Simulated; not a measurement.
{"subject": "A step of wet etching: the Si–Si bond of Si(SiH₃)(OH)₂–SiH₃, attacked in water by OH⁻, with 2 further water molecules", "context": "The cluster is a free molecule that stands for one site of silicon, with no lattice to hold it. The etchant is met in TMAH, KOH and ammonia baths. Clusters and etchants are crossed systematically, so this needn't be a workable etch, and one step's rate isn't a film's etch rate.", "cluster_smiles": "O[Si:1](O)([SiH3])[SiH3:2]", "etchant_smiles": "[OH-:3]", "numbered_atoms": "1 is the centre, 2 leaves it, and 3 or an atom like it attacks. Protons on N, O, S and halogens are free to move, so the names are of the starting forms.", "total_charge": -1, "method": {"search": "A learned potential (OrbMol-v2), with a correction for the solvent that we fitted to DFT, searched at random for the complexes, intermediates and saddles, with protons passing directly or by way of the other molecules. It kept only paths on which the named etchant breaks the named bond, though a water may bind the centre too, and which leave the cluster's other bonds whole. So an attack by another of the molecules, on another bond or on a capping group may be faster. Most of that search ran on a quicker network that we taught to copy the potential, which then refined the lowest. All structures are closed shells, so no path by way of radicals, or of the solid's own electrons and holes, was searched.", "structures_and_vibrations": "B3LYP-D4 in PySCF, in a C-PCM continuum of water with SMD's radii (but at least 2 Å for metals), then converged the lowest candidates, followed each saddle downhill to both its ends by relaxations in short steps, and gave the vibrations, by differences of its forces. Its basis is def2-SVP on H to F, and def2-TZVP on heavier atoms without the main groups' f functions, with diffuse functions on N, chalcogens and halogens. Every structure, vibration and energy here is from DFT or beyond. ", "energies": "Final energies are single points by PySCF, in the def2-TZVPD basis with density fitting, in SMD's continuum of water at 25 °C, with SMD18's radii for Br and I and at least 2 Å for each metal. Elements past Kr have def2's scalar-relativistic core potentials, and there is no other relativity, no spin–orbit coupling and no counterpoise correction. The second continuum is C-PCM, with 1.2 times the van der Waals radii (1.32 Å for H, and at least 2.4 Å for metals) and no surface tensions. The values in a vacuum are on the same structures. There most ions with two or more negative charges don't bind their last electrons, which only the basis holds in. CCSD(T) is a composite estimate of its basis limit in a vacuum, with ωB97M-V's solvation energy added: Hartree–Fock in quadruple zeta, MP2's correlation extrapolated from triple and quadruple zeta (both by PySCF), and Psi4's DLPNO-CCSD(T) less its local MP2 in triple zeta, with its normal cut-offs, but for a tight one on pairs and looser ones on triples. The bases are jun-cc-pV(n+d)Z for H, B to F and Al to Cl, cc-pwCVnZ for the d block, and aug-cc-pwCVnZ less its highest diffuse shell for the heavier p block, with core potentials from Cu on. The d block's outer cores and the heavier p block's d shells are correlated, and other cores are frozen. On 14 small reactions of ours, the local approximation was 0.014 eV (0.6% of their mean size) from canonical CCSD(T) on average, and at most 0.04 eV (3%), and bound every complex a little too weakly.", "charges_and_bond_orders": "Charges, Wiberg's bond orders (both in intrinsic atomic orbitals) and frontier levels are ωB97M-V's in SMD. Atoms are numbered by their lines in that point's own structure, and angles are in degrees.", "free_energies": "A free energy adds to each method's energy the zero-point and thermal terms of a rigid rotor and harmonic oscillator, with Grimme's free-rotor entropy for soft modes, at 1 mol/L. Each state is the lowest arrangement that was found for it, with no symmetry number or entropy of conformers, so values are for one bond. Changes of conformer and of hydrogen bonds, the moves of protons away from an intermediate's centre or within the reactants' and products' complexes, and a metal's uptake of water are all taken to be fast.", "barriers_and_rates": "The barrier is the largest rise in free energy along the path, from the separate reactants, their complex, or any intermediate that is reached before that rise's top. B3LYP-D4, with estimated thermal terms, judges which minima off the path are so reached. But where such a minimum seemed deep enough to raise the barrier, and its way in lay within about 30 kJ/mol of that top, ωB97M-V at 25 °C settles it for all methods. Every method's barrier is along the path that is lowest by ωB97M-V, which needn't be its own lowest. Rates are Eyring's, with no tunnelling or recrossing. The continuum is that of pure water at 25 °C at every temperature, which is a rough stand-in for a hot or concentrated bath, and its own entropy is counted in the energy. Bringing molecules together costs a gas's entropy here, so a barrier from the separate reactants probably grows too fast with temperature, by roughly 15 kJ/mol in 100 K, and these rates give no reliable activation energy."}, "known_errors": "These calculations missed their check against measurements, in every method. On 31 measured rates of molecules in water, ωB97M-V's barriers are 13 kJ/mol (17%) off on average, which is over a hundredfold in rate. It orders 49 of 53 clearly different pairs of molecules' rates rightly, but its differences are about as far off as the measured ones are large. Against 19 etch rates of Si, Ge and their compounds, each taken as one site's barrier, it's 27 kJ/mol (30%) off, and orders only 16 of 21 clear pairs rightly, so it doesn't predict selectivities. Its 22 activation energies are 30 kJ/mol (51%) too low on average. No molecule tested an oxidation, fluoride's attack on Si, or any bond of Si or Ge but Si–O, and nothing tested HfO₂, ZrO₂, a low-k film or any III–V compound but AlN. For Si–Si and Si–H bonds, ωB97M-V's barriers are 4 kJ/mol (5%) off on average against five etch rates of silicon, in baths with no oxidant. Water's own path also runs in such a bath, so a barrier above water's doesn't mean that this etchant slows the step. In our own tests, three new searches in place of the one, with an earlier and less thorough way of following them up, moved 102 barriers by 4 kJ/mol (6%) on average, 13 of them by over 10, and by at most 26. Converging and vibrating the structures again in a triple-zeta basis on every atom moved 21 smaller cases' barriers by 1.2 kJ/mol (1.4%) on average, and by at most 4. The forces leave out the grid's response. Adding it, on a finer grid, moved 34 structures' free energies by 0.3 kJ/mol on average (0.4% of a typical barrier), and by at most 3.", "separate_reactants": {"about": "The zero of every level is the cluster alone at 1 mol/L, and the etchant together with its waters at 1 mol/L, each in the continuum.", "cluster": {"centre": "Si2", "centre's_charge": 1.08, "centre's_neighbours": [{"atoms": "Si2–Si5", "group": "SiH₃, which leaves", "length_ang": 2.353, "bond_order": 0.93, "charge": 0.33}, {"atoms": "Si2–O1", "group": "OH", "length_ang": 1.664, "bond_order": 0.75, "charge": -0.91, "hydrogen_bonds_accepted": 0, "angle_from_the_leaving_atom": 111}, {"atoms": "Si2–O3", "group": "OH", "length_ang": 1.664, "bond_order": 0.75, "charge": -0.91, "hydrogen_bonds_accepted": 0, "angle_from_the_leaving_atom": 104}, {"atoms": "Si2–Si4", "group": "SiH₃", "length_ang": 2.353, "bond_order": 0.93, "charge": 0.33, "angle_from_the_leaving_atom": 115}], "highest_filled_eV": -9.265, "lowest_empty_eV": 0.773}, "etchant_with_its_waters": {"molecules": "OH⁻ + 2 H₂O", "highest_filled_eV": -9.597}}, "mechanism": "associative: the centre takes a new group, and the bond breaks afterwards", "lowest_path_found": [{"point": "the reactants' complex", "molecules": "Si₃H₇O₂⁻ + 3 H₂O", "free_energy_at_25_C_kJ_per_mol": {"ωB97M-V": -24.0, "PBE0-D3(BJ)": -26.9, "r²SCAN-D4": -30.8, "LC-ωPBE-D3(BJ)": -19.4, "CCSD(T)": -26.1, "ωB97M-V in C-PCM": -33.0}, "energy_without_thermal_terms_by_ωB97M-V_kJ_per_mol": -83.4, "centre": "Si2", "centre's_charge": 1.09, "centre's_neighbours": [{"atoms": "Si2–Si5", "group": "SiH₃, which leaves", "length_ang": 2.364, "bond_order": 0.91, "charge": 0.29}, {"atoms": "Si2–O1", "group": "OH", "length_ang": 1.678, "bond_order": 0.71, "charge": -0.95, "hydrogen_bonds_accepted": 0, "angle_from_the_leaving_atom": 103}, {"atoms": "Si2–O3", "group": "O", "length_ang": 1.605, "bond_order": 0.95, "charge": -1.07, "hydrogen_bonds_accepted": 2, "angle_from_the_leaving_atom": 112}, {"atoms": "Si2–Si4", "group": "SiH₃", "length_ang": 2.37, "bond_order": 0.88, "charge": 0.25, "angle_from_the_leaving_atom": 110}]}, {"point": "saddle 1", "what": "Between the two ends of its descents, Si2–O7 forms.", "unstable_mode_per_cm": "92i", "that_mode_mostly_changes": ["Si2–O7"], "free_energy_at_25_C_kJ_per_mol": {"ωB97M-V": 20.1, "PBE0-D3(BJ)": 24.6, "r²SCAN-D4": 18.6, "LC-ωPBE-D3(BJ)": 26.4, "CCSD(T)": 26.5, "ωB97M-V in C-PCM": 11.3}, "energy_without_thermal_terms_by_ωB97M-V_kJ_per_mol": -43.4, "centre": "Si2", "centre's_charge": 1.09, "centre's_neighbours": [{"atoms": "Si2–Si5", "group": "SiH₃, which leaves", "length_ang": 2.348, "bond_order": 0.91, "charge": 0.3}, {"atoms": "Si2–O1", "group": "OH", "length_ang": 1.706, "bond_order": 0.66, "charge": -0.94, "hydrogen_bonds_accepted": 0, "angle_from_the_leaving_atom": 104}, {"atoms": "Si2–O3", "group": "OH", "length_ang": 1.671, "bond_order": 0.73, "charge": -0.93, "hydrogen_bonds_accepted": 0, "angle_from_the_leaving_atom": 114}, {"atoms": "Si2–Si4", "group": "SiH₃", "length_ang": 2.34, "bond_order": 0.93, "charge": 0.33, "angle_from_the_leaving_atom": 117}, {"atoms": "Si2–O7", "group": "OH", "length_ang": 2.472, "bond_order": 0.17, "charge": -0.91, "hydrogen_bonds_accepted": 2, "angle_from_the_leaving_atom": 77}]}, {"point": "intermediate 1", "what": "an adduct", "molecules": "Si₃H₉O₃⁻ + 2 H₂O", "free_energy_at_25_C_kJ_per_mol": {"ωB97M-V": -0.9, "PBE0-D3(BJ)": 7.5, "r²SCAN-D4": 3.5, "LC-ωPBE-D3(BJ)": 9.0, "CCSD(T)": 3.2, "ωB97M-V in C-PCM": -9.6}, "energy_without_thermal_terms_by_ωB97M-V_kJ_per_mol": -71.9, "centre": "Si2", "centre's_charge": 1.14, "centre's_neighbours": [{"atoms": "Si2–Si5", "group": "SiH₃, which leaves", "length_ang": 2.367, "bond_order": 0.89, "charge": 0.28}, {"atoms": "Si2–O1", "group": "OH", "length_ang": 1.722, "bond_order": 0.65, "charge": -0.89, "hydrogen_bonds_accepted": 1, "angle_from_the_leaving_atom": 121}, {"atoms": "Si2–O3", "group": "OH", "length_ang": 1.81, "bond_order": 0.54, "charge": -0.97, "hydrogen_bonds_accepted": 0, "angle_from_the_leaving_atom": 85}, {"atoms": "Si2–Si4", "group": "SiH₃", "length_ang": 2.369, "bond_order": 0.88, "charge": 0.26, "angle_from_the_leaving_atom": 122}, {"atoms": "Si2–O6", "group": "OH", "length_ang": 1.817, "bond_order": 0.51, "charge": -0.91, "hydrogen_bonds_accepted": 1, "angle_from_the_leaving_atom": 90}]}, {"point": "saddle 2", "what": "Between the two ends of its descents, Si2–Si5 breaks.", "unstable_mode_per_cm": "116i", "that_mode_mostly_changes": ["Si2–Si5"], "free_energy_at_25_C_kJ_per_mol": {"ωB97M-V": 1.7, "PBE0-D3(BJ)": 9.8, "r²SCAN-D4": 7.0, "LC-ωPBE-D3(BJ)": 21.6, "CCSD(T)": 8.2, "ωB97M-V in C-PCM": -10.8}, "energy_without_thermal_terms_by_ωB97M-V_kJ_per_mol": -61.5, "centre": "Si2", "centre's_charge": 1.41, "centre's_neighbours": [{"atoms": "Si2–Si5", "group": "SiH₃, which leaves", "length_ang": 2.988, "bond_order": 0.36, "charge": -0.15}, {"atoms": "Si2–O1", "group": "OH", "length_ang": 1.674, "bond_order": 0.7, "charge": -0.89, "hydrogen_bonds_accepted": 1, "angle_from_the_leaving_atom": 80}, {"atoms": "Si2–O3", "group": "OH", "length_ang": 1.674, "bond_order": 0.71, "charge": -0.91, "hydrogen_bonds_accepted": 0, "angle_from_the_leaving_atom": 86}, {"atoms": "Si2–Si4", "group": "SiH₃", "length_ang": 2.325, "bond_order": 0.91, "charge": 0.28, "angle_from_the_leaving_atom": 79}, {"atoms": "Si2–O6", "group": "OH", "length_ang": 1.72, "bond_order": 0.6, "charge": -0.91, "hydrogen_bonds_accepted": 1, "angle_from_the_leaving_atom": 176}]}, {"point": "intermediate 2", "what": "an intermediate with the bond broken and a new group on the centre", "molecules": "Si₂H₆O₃ + SiH₃⁻ + 2 H₂O", "free_energy_at_25_C_kJ_per_mol": {"ωB97M-V": -32.1, "PBE0-D3(BJ)": -22.7, "r²SCAN-D4": -28.8, "LC-ωPBE-D3(BJ)": -7.1, "CCSD(T)": -25.2, "ωB97M-V in C-PCM": -46.7}, "energy_without_thermal_terms_by_ωB97M-V_kJ_per_mol": -92.8, "centre": "Si2", "centre's_charge": 1.52, "centre's_neighbours": [{"atoms": "Si2–Si5", "group": "SiH₃, which leaves", "length_ang": 4.269, "bond_order": 0, "charge": -0.27}, {"atoms": "Si2–O1", "group": "OH", "length_ang": 1.651, "bond_order": 0.75, "charge": -0.92, "hydrogen_bonds_accepted": 0, "angle_from_the_leaving_atom": 60}, {"atoms": "Si2–O3", "group": "OH", "length_ang": 1.644, "bond_order": 0.77, "charge": -0.94, "hydrogen_bonds_accepted": 0, "angle_from_the_leaving_atom": 83}, {"atoms": "Si2–Si4", "group": "SiH₃", "length_ang": 2.339, "bond_order": 0.91, "charge": 0.31, "angle_from_the_leaving_atom": 165}, {"atoms": "Si2–O6", "group": "OH", "length_ang": 1.645, "bond_order": 0.75, "charge": -0.94, "hydrogen_bonds_accepted": 0, "angle_from_the_leaving_atom": 72}]}, {"point": "saddle 3", "what": "Between the two ends of its descents, H17 moves from O6 to Si5.", "unstable_mode_per_cm": "1053i", "that_mode_mostly_changes": ["O6–H17", "Si5–H17"], "free_energy_at_25_C_kJ_per_mol": {"ωB97M-V": -29.2, "PBE0-D3(BJ)": -25.1, "r²SCAN-D4": -36.8, "LC-ωPBE-D3(BJ)": -11.3, "CCSD(T)": -23.2, "ωB97M-V in C-PCM": -43.6}, "energy_without_thermal_terms_by_ωB97M-V_kJ_per_mol": -78.4, "centre": "Si2", "centre's_charge": 1.52, "centre's_neighbours": [{"atoms": "Si2–Si5", "group": "SiH₃, which leaves", "length_ang": 4.074, "bond_order": 0, "charge": -0.07}, {"atoms": "Si2–O1", "group": "OH", "length_ang": 1.668, "bond_order": 0.7, "charge": -0.93, "hydrogen_bonds_accepted": 0, "angle_from_the_leaving_atom": 134}, {"atoms": "Si2–O3", "group": "OH", "length_ang": 1.65, "bond_order": 0.76, "charge": -0.94, "hydrogen_bonds_accepted": 0, "angle_from_the_leaving_atom": 114}, {"atoms": "Si2–Si4", "group": "SiH₃", "length_ang": 2.347, "bond_order": 0.89, "charge": 0.27, "angle_from_the_leaving_atom": 72}, {"atoms": "Si2–O6", "group": "OH", "length_ang": 1.623, "bond_order": 0.82, "charge": -0.97, "hydrogen_bonds_accepted": 1, "angle_from_the_leaving_atom": 43}], "other_changing_bonds": [{"atoms": "Si5–H17", "length_ang": 1.892, "bond_order": 0.49}, {"atoms": "O6–H17", "length_ang": 1.19, "bond_order": 0.43}]}, {"point": "the products' complex", "molecules": "Si₂H₅O₃⁻ + SiH₄ + 2 H₂O", "free_energy_at_25_C_kJ_per_mol": {"ωB97M-V": -137.1, "PBE0-D3(BJ)": -114.9, "r²SCAN-D4": -130.6, "LC-ωPBE-D3(BJ)": -121.7, "CCSD(T)": -134.4, "ωB97M-V in C-PCM": -137.1}, "energy_without_thermal_terms_by_ωB97M-V_kJ_per_mol": -186.4, "centre": "Si2", "centre's_charge": 1.54, "centre's_neighbours": [{"atoms": "Si2–Si5", "group": "SiH₄, which leaves", "length_ang": 4.457, "bond_order": 0, "charge": 0.57}, {"atoms": "Si2–O1", "group": "OH", "length_ang": 1.673, "bond_order": 0.69, "charge": -0.93, "hydrogen_bonds_accepted": 0}, {"atoms": "Si2–O3", "group": "OH", "length_ang": 1.672, "bond_order": 0.69, "charge": -0.93, "hydrogen_bonds_accepted": 0}, {"atoms": "Si2–Si4", "group": "SiH₃", "length_ang": 2.357, "bond_order": 0.85, "charge": 0.22}, {"atoms": "Si2–O6", "group": "O", "length_ang": 1.587, "bond_order": 0.98, "charge": -1.08, "hydrogen_bonds_accepted": 2}]}], "barrier": {"at_25_C_kJ_per_mol": {"ωB97M-V": 44.1, "PBE0-D3(BJ)": 51.5, "r²SCAN-D4": 49.4, "LC-ωPBE-D3(BJ)": 45.8, "CCSD(T)": 52.6, "ωB97M-V in C-PCM": 44.3}, "range_over_the_methods_kJ_per_mol": 8.5, "that_range_as_percent_of_ωB97M-V's_barrier": 19, "by_ωB97M-V_it_runs": "from the reactants' complex to saddle 1", "its_parts_by_ωB97M-V_kJ_per_mol": {"energy_in_a_vacuum": 35.3, "the_continuum": 4.6, "zero_point_energy": -1.3, "thermal_enthalpy": -3.9, "minus_T_times_entropy": 9.3}, "the_same_rise_by_the_structures'_B3LYP-D4_kJ_per_mol": 58.8}, "rates": [{"celsius": 25, "barrier_by_ωB97M-V_kJ_per_mol": 44.1, "log10_of_the_rate_per_second_with_1_mol_per_L_of_etchant": {"ωB97M-V": 5.1, "PBE0-D3(BJ)": 3.8, "r²SCAN-D4": 4.1, "LC-ωPBE-D3(BJ)": 4.8, "CCSD(T)": 3.6, "ωB97M-V in C-PCM": 5.0}, "log10_of_the_dilute_rate_constant_from_the_separate_reactants_by_ωB97M-V_L_per_mol_s": 9.3}, {"celsius": 80, "barrier_by_ωB97M-V_kJ_per_mol": 45.2, "log10_of_the_rate_per_second_with_1_mol_per_L_of_etchant": {"ωB97M-V": 6.2, "PBE0-D3(BJ)": 5.1, "r²SCAN-D4": 5.4, "LC-ωPBE-D3(BJ)": 5.9, "CCSD(T)": 4.9, "ωB97M-V in C-PCM": 6.2}}], "net_reaction": {"about": "That bond's reaction with the neutral reagent, between separate molecules in the continuum with no explicit water, each at 1 mol/L but for water, which is pure. Against eight measured equilibria, ωB97M-V's net reactions are 28 kJ/mol (109%) too favourable for the four in which HF replaces a borate's OH, and 6 (47%) off on average for the rest.", "smiles": "O + O[Si](O)([SiH3])[SiH3] >> O[Si](O)(O)[SiH3] + [SiH4]", "free_energy_at_25_C_kJ_per_mol": {"ωB97M-V": -127.6, "PBE0-D3(BJ)": -106.6, "r²SCAN-D4": -122.2, "LC-ωPBE-D3(BJ)": -113.1, "CCSD(T)": -122.5, "ωB97M-V in C-PCM": -131.7}, "energy_without_thermal_terms_by_ωB97M-V_kJ_per_mol": -112.7}, "starts_in_the_search": 9955, "series": ["Si–SiH₃, with OH or SiH₃ on the centre, in which what changes is the number of SiH₃ groups on the centre", "Si(SiH₃)–SiH₃, with H or OH on the centre, in which what changes is the number of OH groups on the centre", "Si(SiH₃)–SiH₃, with OH or F on the centre, in which what changes is the number of F groups on the centre", "M(OH)₂ with two M′H₃ groups, one of which leaves, in which what changes is the elements M and M′", "Si(SiH₃)(OH)₂–SiH₃ with each etchant"], "structures_ang": {"the separate cluster": ["O -1.272 -1.494 0.429", "Si -0.250 -0.180 0.429", "O -0.117 0.490 1.946", "Si -1.259 1.321 -1.077", "Si 1.951 -0.820 -0.104", "H -1.014 -2.288 0.924", "H -0.899 0.903 2.347", "H -2.605 1.724 -0.587", "H -0.422 2.542 -1.217", "H -1.409 0.693 -2.417", "H 2.867 0.349 -0.034", "H 1.998 -1.378 -1.482", "H 2.433 -1.861 0.844"], "the reactants' complex": ["O 0.712 -1.561 -0.235", "Si -0.406 -0.315 -0.361", "O -0.371 0.720 0.864", "Si 0.074 0.813 -2.389", "Si -2.474 -1.449 -0.526", "O 3.208 -0.434 0.111", "O 2.010 1.611 1.461", "O -2.169 0.485 2.773", "H 1.649 -1.253 -0.157", "H 1.065 1.292 1.273", "H 1.434 1.430 -2.357", "H 0.041 -0.087 -3.580", "H -0.890 1.919 -2.665", "H -2.746 -2.303 0.667", "H -3.608 -0.488 -0.645", "H -2.536 -2.338 -1.722", "H 3.555 -0.073 -0.720", "H 2.874 0.355 0.614", "H 2.122 1.535 2.420", "H -1.470 0.554 2.051", "H -2.074 -0.412 3.124"], "saddle 1": ["O 2.173 1.740 1.050", "Si 0.796 0.801 0.683", "O -0.356 1.601 1.591", "Si 1.573 -1.274 1.438", "Si 0.515 1.061 -1.634", "O -2.875 0.938 0.554", "O -1.030 -0.779 0.154", "O -0.944 -2.410 -1.886", "H 2.123 2.681 0.822", "H -1.291 1.443 1.329", "H 0.607 -1.932 2.363", "H 1.796 -2.197 0.291", "H 2.872 -1.191 2.172", "H -0.905 1.203 -2.056", "H 1.233 2.274 -2.134", "H 1.092 -0.097 -2.371", "H -2.206 0.197 0.301", "H -3.011 1.450 -0.257", "H -1.168 -1.368 0.910", "H -0.956 -1.769 -1.098", "H -0.037 -2.372 -2.220"], "intermediate 1": ["O -1.071 -0.158 -1.422", "Si -0.644 -0.380 0.231", "O -1.204 -2.101 0.231", "Si -2.253 0.248 1.852", "Si 1.460 -1.270 0.851", "O 0.070 1.291 0.261", "O 2.280 2.002 -1.067", "O 1.105 0.416 -3.078", "H -1.489 -0.951 -1.790", "H -2.164 -2.222 0.176", "H -3.488 -0.598 1.863", "H -1.684 0.136 3.231", "H -2.720 1.664 1.732", "H 1.911 -2.344 -0.087", "H 1.392 -1.923 2.194", "H 2.591 -0.299 0.935", "H -0.564 1.991 0.042", "H 1.484 1.735 -0.523", "H 3.035 1.589 -0.622", "H 1.641 0.974 -2.473", "H 0.313 0.201 -2.535"], "saddle 2": ["O 0.922 0.554 -0.580", "Si -0.114 0.516 0.735", "O -1.013 1.896 1.036", "Si -1.003 -1.534 1.378", "Si -2.069 0.007 -1.467", "O 1.102 0.820 1.912", "O 1.201 -1.584 -2.320", "O 3.414 1.235 0.576", "H 1.849 0.801 -0.357", "H -1.818 1.950 0.501", "H -0.841 -2.532 0.287", "H -0.407 -2.155 2.608", "H -2.458 -1.379 1.648", "H -3.559 -0.290 -1.382", "H -1.665 -1.129 -2.395", "H -2.114 1.131 -2.492", "H 0.810 0.909 2.830", "H 0.288 -1.761 -2.597", "H 1.105 -0.829 -1.695", "H 2.739 1.200 1.294", "H 3.631 2.175 0.480"], "intermediate 2": ["O -1.986 -0.874 -0.152", "Si -0.519 -0.953 -0.907", "O -0.094 0.460 -1.630", "Si -0.768 -2.560 -2.590", "Si -1.038 1.556 2.508", "O 0.605 -1.383 0.215", "O 2.846 0.136 0.301", "O 1.082 2.218 0.071", "H -2.055 -0.319 0.653", "H 0.320 1.175 -1.079", "H -1.158 -3.874 -2.010", "H -1.813 -2.160 -3.571", "H 0.512 -2.741 -3.326", "H -2.175 0.618 2.067", "H -1.928 2.490 3.324", "H -0.567 0.685 3.670", "H 1.468 -0.891 0.247", "H 2.358 0.994 0.272", "H 3.273 0.116 1.171", "H 1.196 3.168 -0.091", "H 0.444 2.139 0.858"], "saddle 3": ["O -1.299 -2.136 -0.660", "Si -0.859 -0.534 -0.508", "O -1.954 0.248 0.447", "Si -0.942 0.556 -2.585", "Si 2.631 1.505 -1.015", "O 0.641 -0.563 0.110", "O 0.911 -0.834 2.772", "O -1.753 -0.333 3.099", "H -2.224 -2.318 -0.884", "H -1.947 0.041 1.419", "H 0.002 -0.067 -3.552", "H -2.307 0.479 -3.179", "H -0.584 1.995 -2.462", "H 2.275 2.966 -0.823", "H 4.060 1.512 -0.509", "H 2.878 1.489 -2.510", "H 1.418 0.232 -0.316", "H 0.869 -0.771 1.778", "H 1.198 -1.740 2.957", "H -0.792 -0.580 3.093", "H -2.222 -1.149 3.328"], "the products' complex": ["O 1.187 1.466 -2.865", "Si 0.761 0.738 -1.420", "O 2.281 0.672 -0.727", "Si 0.042 -1.455 -1.894", "Si -0.021 -1.382 2.421", "O -0.317 1.529 -0.565", "O 0.164 2.258 1.936", "O -2.805 0.667 -0.365", "H 0.454 1.745 -3.433", "H 2.321 0.324 0.176", "H -0.284 -2.220 -0.657", "H 1.070 -2.249 -2.629", "H -1.188 -1.462 -2.738", "H -0.037 -2.866 2.460", "H 0.056 -0.859 3.808", "H 1.166 -0.931 1.659", "H -1.853 0.979 -0.442", "H 1.051 1.934 2.146", "H 0.008 1.973 0.986", "H -1.260 -0.895 1.773", "H -2.794 0.036 0.369"]}, "run_times": ["search by a learned potential (OrbMol-v2) plus a model of solvation, 4 runs (8 to 21 atoms): 25 to 1,145 s each on 16 vCPUs (AMD EPYC).", "convergence of saddles, with the descents to their ends, by B3LYP-D4 in C-PCM water, in PySCF, 4 runs (21 atoms): 282 to 784 s each on 8 vCPUs (Intel Xeon).", "relaxation of the lowest candidates by B3LYP-D4 in C-PCM water, in PySCF, 4 runs (21 atoms): 248 to 334 s each on 8 vCPUs (AMD EPYC, Intel Xeon).", "vibrations by B3LYP-D4 in C-PCM water, in PySCF, 7 runs (21 atoms): 295 to 431 s each on 16 vCPUs (AMD EPYC, Intel Xeon).", "def2-TZVPD single points in PySCF, in four functionals in SMD water, and in ωB97M-V also in C-PCM and a vacuum, 13 runs (3 to 21 atoms): 18 to 518 s each on 4 vCPUs (AMD EPYC, Intel Xeon).", "relaxation of the lowest candidates by B3LYP-D4 in C-PCM water, in PySCF, 5 runs (3 to 13 atoms): 15 to 99 s each on 4 vCPUs (AMD EPYC).", "vibrations by B3LYP-D4 in C-PCM water, in PySCF, 5 runs (3 to 13 atoms): 7 to 368 s each on 4 vCPUs (AMD EPYC).", "search by a learned potential (OrbMol-v2) plus a model of solvation, 2 runs (3 to 5 atoms): 10 to 16 s each on 4 vCPUs (AMD EPYC)."]}